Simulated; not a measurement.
{"formula": "Ag2PdRuF8", "space_group": "P-1", "property": "magnetic ordering temperature, exchange couplings and magnons", "method": {"name": "r²SCAN fit to collinear orders' energies, with a classical Monte Carlo", "program": "The DFT code and UppASD 6.0.2", "known_error": "On insulators in our tests, it came within a quarter of the measured ordering temperature for 8 of 17, and was mostly too high."}, "notes": ["The couplings are from the energies of collinear orders, with the relaxed crystal held. 14 runs were made, in cells of up to 24 atoms. The k-meshes have 54 to 64 points.", "The magnons are from linear spin-wave theory without anisotropy.", "The Curie–Weiss temperature is much rougher than an ordering temperature, and can have the wrong sign where couplings compete.", "A coupling's neighbours are the number of such pairs that an atom of its first site has, on average.", "With the same couplings, quantum spins S would have mean-field and Curie–Weiss temperatures (S + 1)/S times as large as these classical ones.", "The remaining notes are on the crystal's structure and ground state.", "r²SCAN can choose the wrong magnetic order, or give one to a crystal that really has none."], "caution": "The crystal's structure or ground state is in some doubt; see the notes after the results.", "structure": {"cell": {"a": 4.75, "b": 5.235, "c": 7.03, "alpha": 87.22, "beta": 90.59, "gamma": 87.19}, "sites": [["Ag", "2i", 0.4451, 0.5186, 0.7444], ["Pd", "1a", 0, 0, 0], ["Ru", "1b", 0, 0, 0.5], ["F", "2i", 0.148, 0.1227, 0.7407], ["F", "2i", 0.1112, 0.2962, 0.3497], ["F", "2i", 0.3007, 0.7296, 1.0144], ["F", "2i", 0.3385, 0.8036, 0.4614]], "relaxed_in": "r²SCAN", "starting_structure": "a calculated one from the Alexandria database"}, "values": {"neel_temperature_K": 4.8, "mean_field_temperature_K": 6.7, "curie_weiss_temperature_K": -3.0, "model_keeps_the_order": true, "magnon_bandwidth_meV": 2.2, "fastest_magnon_speed_km_per_s": 0.83, "slowest_magnon_speed_km_per_s": 0.62, "mean_spins_with_what_they_induce_μB": {"Ru": 2.0}, "chief_couplings": [{"pair": "Ru–Ru", "distance_Å": 4.75, "neighbours": 2, "spins": "opposed", "J_meV": -0.33}, {"pair": "Ru–Ru", "distance_Å": 5.24, "neighbours": 2, "spins": "parallel", "J_meV": 0.24}, {"pair": "Ru–Ru", "distance_Å": 6.89, "neighbours": 2, "spins": "opposed", "J_meV": -0.06}, {"pair": "Ru–Ru", "distance_Å": 7.03, "neighbours": 2, "spins": "opposed", "J_meV": -0.25}, {"pair": "Ru–Ru", "distance_Å": 8.56, "neighbours": 2, "spins": "opposed", "J_meV": 0.02}]}, "ground_state": {"method": "r²SCAN", "program": "dft", "energy_above_hull_meV_per_atom": 36, "magnetic_order": "antiferromagnetic"}, "notes_on_the_results": {"notes": ["They are fitted to E = −Σ J e·e over pairs of unit vectors, so a positive J favours parallel spins. There are 6 couplings, out to 8.6 Å, which take in those of longer bonds. Of the couplings, 1 is too small to tell from none, and taken as none. The fit has no separate term for 2 bonds within that reach, the shortest at 7.24 Å, so their couplings are either missing or taken in by others. The fit misses the energies by 0.01 meV per spin, where those energies span 1.7 meV per spin.", "All of one atom's couplings add up to: Ru +1.73 meV. In such a sum each counts as positive where it favours this order. In the model, parallel spins lie 1.3 meV per spin above this order, with the structure held.", "In the model this order is stable against every small turn, so no spiral, canting or other order lies lower.", "The remaining notes are on the crystal's structure and ground state.", "Without a U, the gap in r²SCAN of a compound with moments on an open d shell can be several times too narrow.", "The ground state leaves out spin–orbit coupling, which is strong on Ru, and can change or remove the moments, and with them the order and any gap."]}, "run_times": {"this_property": ["r²SCAN single point, 14 runs (24 atoms, spin-polarised): from 17 s (54 k-points) to 37 s (64 k-points) on 16 vCPUs (AMD EPYC), summing to 5.7 min.", "UppASD, classical Heisenberg Monte Carlo temperature scan with the model's ground state and spin waves (2 spins and 10 couplings per cell, supercells of some thousands of spins): 16 s on 16 vCPUs (Intel Xeon).", "Together these used 96 vCPU-minutes."]}}